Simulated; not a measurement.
{"formula": "Co3(C4O4)2(OH)2", "space_group": "C2/m", "property": "orbital make-up of the electronic states", "method": {"name": "r²SCAN, with Löwdin's projections of the states", "program": "our DFT code", "known_error": "In our tests on 61 crystals, our DFT code and VASP agreed within 0.05 eV on a centre and 1 point on a share nine times in ten, but another choice of orbitals often changes a share by 10 to 60% of itself, and typically moves a centre by 0.1 eV, or by 0.3 for an early metal's d and 0.7 for a metal's p."}, "notes": ["Our DFT code projects the states on free atoms' orbitals, made orthogonal by Löwdin's method, and our own script averages over energy, so counts and shares are approximate.", "A shell's centre is the mean energy of the middle 80% of its filled states, over all its element's atoms, and its marks are the means around their 10% and 90% points. Its count includes its share of the bonds, so a formally empty shell has one too.", "Energies are from the valence-band top, and states are counted down to −12 eV. A shell may have gaps between its marks, so its centre is a mean and needn't be a level. Weight in a distant band can pull a mark far out, and the centre too.", "The shares of the highest filled and the lowest empty state are means over any states that are degenerate with them. Those within 0.3 eV can differ, since a flatter band nearby can outweigh that state.", "The rest of the states lies in shells that aren't named, such as most elements' outer s, or in no orbital, as between the atoms. Most metals' empty p shells aren't projected on, so their neighbours' counts and shares take in part of that weight.", "The remaining notes are on the crystal's structure and ground state.", "r²SCAN can choose the wrong magnetic order, or give one to a crystal that really has none."], "caution": "Some of these results are doubtful; see the notes after them.", "structure": {"cell": {"a": 9.583, "b": 12.597, "c": 5.425, "beta": 90.31}, "sites": [["Co", "2a", 0, 0, 0], ["Co", "4h", 0, 0.1232, 0.5], ["H", "4i", 0.2022, 0, 0.3413], ["C", "8j", 0.1914, 0.2428, 0.1611], ["C", "8j", 0.195, 0.1884, 0.9217], ["O", "4i", 0.1022, 0, 0.3265], ["O", "8j", 0.1212, 0.2375, 0.3527], ["O", "8j", 0.1284, 0.1127, 0.8239]], "relaxed_in": "r²SCAN", "starting_structure": "a measured one from the Crystallography Open Database"}, "values": {"filled_shells": {"Co 3d": {"electrons_per_atom": 7.2, "centre_eV": -2.31, "lower_mark_eV": -5.8, "upper_mark_eV": -0.5}, "H 1s": {"electrons_per_atom": 0.3, "centre_eV": -8.21, "lower_mark_eV": -9.4, "upper_mark_eV": -4.8}, "C 2p": {"electrons_per_atom": 2.2, "centre_eV": -7.01, "lower_mark_eV": -10.8, "upper_mark_eV": -2.1}, "O 2p": {"electrons_per_atom": 4.8, "centre_eV": -5.62, "lower_mark_eV": -9.3, "upper_mark_eV": -1.8}}, "shares_within_0.3_eV_of_the_valence_band_top_percent": {"Co 3d": 75, "O 2p": 18, "C 2p": 6, "the rest": 1}, "shares_within_0.3_eV_of_the_conduction_band_bottom_percent": {"Co 3d": 89, "O 2p": 5, "C 2p": 4, "the rest": 2}, "shares_of_the_highest_filled_state_percent": {"Co 3d": 71, "O 2p": 22, "C 2p": 5, "the rest": 1}, "shares_of_the_lowest_empty_state_percent": {"Co 3d": 88, "C 2p": 5, "O 2p": 5, "the rest": 2}, "other_spins_edge_below_the_valence_band_top_eV": 0.31, "other_spins_edge_above_the_conduction_band_bottom_eV": 1.13, "top_and_bottom_have_opposite_spins": false}, "ground_state": {"method": "r²SCAN", "program": "our DFT code", "energy_above_hull_meV_per_atom": 296, "magnetic_order": "ferromagnetic", "kind_of_order_is_decided_in_this_method": false}, "notes_on_the_results": {"notes": ["What a shell has below the lowest energy that is counted, as in the 2s bands of N, O and F, is left out, so its count can be short. That limit may run through a band here, so the marks and centres of C 2p may depend on it.", "The remaining notes are on the crystal's structure and ground state.", "The magnetic order is undecided, since the lowest states are too close to rank with confidence.", "The gap depends on the order: in r²SCAN and on the same k-points, another state, with opposed spins and no net moment, has a gap that is 0.11 eV wider.", "Without a U, the gap in r²SCAN of a compound with moments on an open d shell can be several times too narrow."]}, "run_times": {"this_property": ["Our DFT code, r²SCAN single point with density of states (23 atoms, 80 k-points, 640-point k-mesh for the density of states, spin-polarised): 1.7 min on 16 vCPUs (AMD EPYC)."]}}